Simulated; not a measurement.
{"formula": "Li4P2S6", "space_group": "P-3m1", "property": "point defect", "of": {"defect": "interstitial H"}, "method": {"name": "r²SCAN supercell at one k-point, searched from several starting structures in PBEsol, corrected for its size, and set against HSE06's band edges", "program": "VASP 6.6.1, with our DFT code for the band edges and the permittivity, and pydefect 0.10.1 for the correction", "known_error": "Hydrogen's levels were 0.07 eV from measured ones on average in eight semiconductors, though in wide gaps it came out deep where a shallow state is also seen; formation energies were 0.5 eV off for Schottky and Frenkel pairs, nearly all in halides, and a like calculation of neutral oxygen vacancies was 0.8 eV off."}, "notes": ["Charges from +1 to −3 were calculated, in a supercell of 72 atoms whose images lie 10.5 Å apart. There, at one mean-value k-point, away from Γ, VASP relaxed 19 defect structures with PBEsol, and then, with r²SCAN, the best at each charge that the defect held. A relaxation stops, often at its first step in the second functional, once it is predicted to gain under 4 meV more in the first or 8 meV in the second, and that gain is counted. One that runs out of steps may have up to 50 meV left. The size correction (after Kumagai and Oba) uses a static permittivity of 9.2 to 11.3 by axis.", "A charge more negative than −1 would be unusual for this defect, and isn't counted. Its last electrons may be trapped on the host's atoms beside it. Whether a charge more negative than −1 is stable isn't known, since that turns on an energy that this method can't give.", "Only its likeliest places were calculated, so a lower one may have been missed. Only the nearest neighbours are listed, so longer bonds may be left out. HSE06 often makes so wide a gap too narrow, by a few tenths of an eV or, in the widest, by over 2 eV, so levels may lie further from one edge or both than is given, and one just inside the true gap may be missed. The edges' error also passes into the formation energies of charged states, and of those with a shallow or localised carrier.", "The remaining notes are on the crystal's structure and ground state.", "The gap in r²SCAN is typically 20 to 30% too narrow, by our tests."], "caution": "Some of these results are doubtful; see the notes after them.", "structure": {"cell": {"a": 10.541, "c": 6.608}, "sites": [["Li", "6g", 0.3331, 0, 0], ["Li", "6h", 0.3335, 0, 0.5], ["P", "2c", 0, 0, 0.3302], ["P", "2d", "1/3", "2/3", 0.1654], ["P", "2d", "1/3", "2/3", 0.8239], ["S", "6i", 0.1082, 0.8918, 0.7412], ["S", "6i", 0.2253, 0.7747, 0.2392], ["S", "6i", 0.4416, 0.5584, 0.7534]], "relaxed_in": "r²SCAN", "starting_structure": "a calculated one from the Materials Cloud three-dimensional crystals database, as copied in the data set Massive Atomic Diversity"}, "values": {"host_band_gap_eV": 3.72, "stable_charges": [1, -1], "further_charges_may_be_stable": true, "transition_levels": [{"charges": "+1/-1", "above_valence_band_eV": 1.73, "below_conduction_band_eV": 2.0}], "formation_energy_with_fermi_level_at_valence_band_top_eV": {"+1": 0.05, "0": 1.98, "-1": 3.51}, "formation_energy_with_fermi_level_in_mid_gap_eV": 1.64, "growth_for_these_energies": {"favours_the_defect": "most", "chemical_potentials_from_elements_at_0_K_eV": {"H": -0.71}, "in_equilibrium_with": ["H₂ gas at 1000 K and 1 bar"]}, "capture_of_a_carrier": {"charge_before": 0, "captures": "hole", "zero_phonon_line_eV": 1.93, "relaxation_energy_eV": 1.42, "mean_phonon_energy_meV": null, "huang_rhys_factor": null, "classical_barrier_to_nonradiative_capture_eV": null, "emission_peak_if_radiative_eV": null, "emission_width_at_300_K_eV": null}}, "ground_state": {"method": "r²SCAN", "program": "our DFT code", "energy_above_hull_meV_per_atom": 0, "magnetic_order": "none"}, "notes_on_the_results": {"notes": ["Aligned by the mean electrostatic potential, HSE06's valence-band top lies 0.45 eV below r²SCAN's, and its conduction-band bottom 0.19 eV above r²SCAN's, whose gap is 3.08 eV with the supercell's settings. Unless it is said below, a deep level stays put while those edges move, so its depth changes by that edge's shift.", "The level (+1/−1) takes more than one electron at once (negative U), and there the charge 0 lies 0.20 eV higher.", "At a charge of +1, it has 1 S at 1.39 Å. At a charge of −1, it has 1 P at 1.39 Å. At a charge of −2, with one unpaired electron and 75% of the atoms' spin on one P and three S, it has 1 P at 1.46 Å.", "At a charge of 0 the defect can capture a hole from the valence-band top, which frees 1.93 eV. The atoms then rearrange, by 8.1 amu^½ Å in mass-weighted distance, and give 1.42 eV to phonons, so the emission peaks at 0.51 eV. An atom moves by 1.5 Å or more, so that distance is too long if a like site lies nearer. By the forces that set off that motion, the phonons' mean energy is 23 meV, and so the Huang–Rhys factor is 61. That makes the band 0.43 eV wide at half its height in the cold, and 0.66 eV at 300 K. The two states' parabolas cross 0.05 eV up, which is the classical barrier to capture without light. Any error in HSE06's gap passes into these energies. This capture is at the level (+1/0), 1.93 eV above the valence-band top and 1.79 eV below the conduction-band bottom. That isn't among the levels above, since the state at a charge of 0 misses being stable by 0.20 eV where it comes nearest. In that state, with one unpaired electron and 44% of the atoms' spin on one P, it has 1 P at 1.39 Å, and one P atom has moved 0.9 Å towards it. One pair of parabolas doesn't describe so long a move, so the phonons' energy, the Huang–Rhys factor and the barrier can't be trusted. By these energies so much of what the capture frees goes to phonons that it would hardly give light, so its peak and width are only for information. In our tests in GaN, this method's emission peaks were 0.15 to 0.9 eV too low.", "These numbers aren't settled, and are only for information. With the Fermi level at the valence-band top, the formation energy came out at 7.21 eV at a charge of −2 and 11.01 eV at −3. Counted from the valence-band top, the runs put the level (−1/−2) at 3.70 eV.", "H₂ is taken as no richer than at 1000 K and 1 bar, and all else is at 0 K. Steam and hydrogen's other gaseous compounds are counted only as solids at 0 K, so in a crystal that hydrogen reduces easily the true formation energy is higher. With the Fermi level less than 0.22 eV below the conduction-band bottom its energy is below zero, so it would form until it had pushed the Fermi level back.", "The remaining notes are on the crystal's structure and ground state.", "Learned potentials relaxed some other structures of this formula and put them higher, and DFT didn't calculate them, so one may still be lower."]}, "run_times": {"this_property": ["Our DFT code, r²SCAN single point (36 atoms, 18 k-points): 13 s on 4 vCPUs (Intel Xeon).", "Our DFT code, HSE06 single point with band energies (36 atoms, 9 k-points, bands at 2 k-points): 2.0 min on 16 vCPUs (Intel Xeon).", "Our DFT code, r²SCAN single point with band energies (36 atoms, 36 k-points, bands at 4 k-points): 13 s on 16 vCPUs (AMD EPYC).", "Our DFT code, r²SCAN DFPT Γ-point phonons, permittivity and Born charges with their ground state (36 atoms, 18 k-points, further k-points of its own for the field's response): 63 s on 16 vCPUs (Intel Xeon).", "pydefect, finite-size charge corrections, 23 runs: 1 to 3 s each on 4 vCPUs (AMD EPYC), summing to 43 s.", "Its runs, timed or not, include those on the perfect crystal, and any on an element, but not those behind its hull of competing phases."]}}